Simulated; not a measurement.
{"formula": "RbGeBr2Cl", "space_group": "P4/mmm", "property": "refractive index and optical absorption", "method": {"name": "r²SCAN+rVV10 by independent particles, moved to HSE06's gap, without excitons, local fields, phonons or spin–orbit coupling", "program": "dft", "known_error": "In our tests on 54 crystals with direct gaps over 1.2 eV, it missed the refractive index measured below the gap by 3% on average, while Abbe numbers were about a quarter too high, and absorption near the edge was often only half the measured."}, "notes": ["The onsets share the error of HSE06's gap. In our tests on 31 oxides and halides of Zn, Cd, Ga, In, Ge, Sn or Sb, HSE06's gap was nearly always narrower than the measured one, by 0.55 eV on average.", "If this is a halide perovskite, its gap with the coupling is far too narrow: in our tests by 0.5 eV with germanium, and in static cubic cells by 1.1 to 2.1 with tin and 1.5 with lead."], "caution": "Some of these results are doubtful; see the notes after them.", "structure": {"cell": {"a": 5.464, "c": 5.173}, "sites": [["Rb", "1a", 0, 0, 0], ["Ge", "1d", 0.5, 0.5, 0.5], ["Br", "2e", 0, 0.5, 0.5], ["Cl", "1c", 0.5, 0.5, 0]], "relaxed_in": "r²SCAN+rVV10", "starting_structure": "a calculated one from the Alexandria database"}, "values": {"refractive_index_at_long_wavelengths": 2.62, "electronic_permittivity": 6.85, "refractive_index_at_589_nm": 2.83, "refractive_index_at_589_nm_by_polarisation": {"across c": 2.95, "along c": 2.59}, "birefringence_at_long_wavelengths": 0.408, "birefringence_at_589_nm": 0.364, "abbe_number": null, "onset_of_direct_absorption_at_1_per_μm_eV": 0.78, "onset_above_band_gap_eV": 0.04, "onset_of_direct_absorption_at_10_per_μm_eV": 1.91, "direct_absorption_at_589_nm_per_μm": 13, "efficiency_of_an_ideal_solar_cell_0.5_μm_thick_by_direct_absorption_percent": 23.4}, "ground_state": {"method": "r²SCAN+rVV10", "program": "dft", "energy_above_hull_meV_per_atom": 38, "magnetic_order": "none"}, "notes_on_the_results": {"notes": ["Every transition is moved up by 0.34 eV, which makes the least direct gap 0.74 eV, as in HSE06. That is also its band gap.", "The transition across r²SCAN+rVV10's least direct gap, at A, is allowed: its Kane energy 2|p|²/m is 7.95 eV, as a mean over polarisations (12 across c and 0.00 along c). That is summed over the 2 transitions within about 0.03 eV of the lowest.", "Some polarisation reaches 1 per μm at 0.76 eV, and at 1.21 eV all of them do, a spread of 0.44 eV. By axis, it is first reached at 0.76 eV across c and 1.21 eV along c.", "Up to 8 eV, the mean ε₂, smoothed by 0.1 eV, has a peak of 5.7 at 2.8 eV.", "Light of 589 nm lies above the direct gap, so the index there is the real part of a complex one, which we haven't tested and which can change fast with the wavelength. The mean index doesn't rise from 656 nm to 486, where it is 2.80 and 2.69, so it has no Abbe number.", "Sunlight (AM1.5G) offers 58.2 mA/cm² above the band gap of 0.74 eV, of which a film 500 nm thick on a mirror, with no reflection at its front, absorbs 55.0. With only the radiative loss of a perfect absorber with that gap, a film's efficiency would be 23.4%.", "Where absorption is strong near so narrow a direct gap, a small error in that gap changes the index greatly, even at long wavelengths. So the index, the permittivity and any birefringence may be far off.", "Spin–orbit coupling, which is left out, narrows the least direct gap by 0.11 eV, and may move the onsets by as much.", "The remaining notes are on the crystal's structure and ground state.", "In r²SCAN+rVV10, a gap as narrow as this crystal's is often half the real one, or less."]}, "run_times": {"this_property": ["HSE06 single point with band energies (5 atoms, 108 k-points, bands at 1 k-point): 9 s on 16 vCPUs (Intel Xeon).", "r²SCAN+rVV10 single point with independent-particle optics (5 atoms, 200 k-points, 100-point k-mesh for the optics, 50 bands, k·p interpolation between the k-points): 12 s on 4 vCPUs (AMD EPYC).", "r²SCAN+rVV10 single point with independent-particle optics (5 atoms, 200 k-points, 1 k-point for the optics, 8 empty bands): 5 s on 4 vCPUs (AMD EPYC).", "Together these used 3.5 vCPU-minutes."]}}